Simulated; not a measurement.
{"formula": "LiGe2N3", "space_group": "Cmc2_1", "property": "lattice thermal conductivity", "of": {"temperature_K": 600}, "method": {"name": "the phonons' Boltzmann equation with three-phonon, four-phonon and isotope scattering, and wave-like tunnelling between branches, on forces from r²SCAN", "program": "The DFT code, phono3py 4.13 and FourPhonon 1.3, with our own scripts for the force constants", "known_error": "In our test of r²SCAN near 300 K on 44 crystals that are bonded in three dimensions, it lay typically 13% above single crystals' measured values and 50% above polycrystals', and one in ten was off by a factor of 2."}, "notes": ["The conductivity is a mean over directions, for the perfect lattice as it is at 0 K, whether or not that survives to this temperature.", "The force constants were fitted to the forces in 118 randomly displaced supercells, with Born charges found by perturbation theory with r²SCAN.", "The strongest bonds set the cubic forces' share, which says little of a loosely held atom.", "The carriers' medians are weighted by the heat that each mode carries, and that of the free path needn't be the product of the other two. These medians follow whichever modes still carry the heat, so more scattering can raise them.", "Branches are counted from the lowest at each wavevector.", "The phonons' mesh has 810 wavevectors, and a listed mode's share of the heat is that of all its equivalent wavevectors together. The modes nearest Γ also stand for the longer waves that the mesh misses, so their shares, and those of the lowest frequencies, depend on the mesh.", "Tunnelling between branches is in the conductivity, and is left out of the shares of the heat and of the medians.", "The grains' walls are taken to scatter every phonon. The values by axis within one grain include tunnelling.", "The crystal is taken as perfectly ordered, and any mixing of its elements on one kind of site, as in a solid solution, would usually lower the conductivity, and greatly if their masses differ widely.", "An element's sites are numbered in the order in which the structure lists them.", "Wavevectors q are in the reciprocal axes of the conventional cell.", "The remaining notes are on the crystal's structure and ground state.", "The gap in r²SCAN is typically 20 to 30% too narrow, by our tests."], "values": {"conductivity_W_per_m_K": 23, "conductivity_by_axis_W_per_m_K": {"a": 18, "b": 23, "c": 27}, "isotopically_pure_conductivity_W_per_m_K": 24, "conductivity_in_100_nm_grains_W_per_m_K": 13, "conductivity_by_axis_within_one_100_nm_grain_W_per_m_K": {"a": 10, "b": 12, "c": 15}, "frequency_below_which_heat_is_carried_in_100_nm_grains_cm-1": {"50%": 125, "90%": 269}, "percent_of_heat_by_the_lowest_three_branches_in_100_nm_grains": 68, "lattice_thermal_diffusivity_mm2_per_s": 6.9, "isochoric_heat_capacity_MJ_per_m3_K": 3.33, "heat_carriers": {"median_free_path_nm": 78, "median_speed_km_per_s": 3.9, "median_lifetime_ps": 18, "percent_of_heat_capacity_that_carries_half_the_heat": 1.1}, "frequency_below_which_heat_is_carried_cm-1": {"50%": 95, "90%": 219}, "percent_of_heat_by_frequency_cm-1": {"0 to 50": 17, "50 to 100": 36, "100 to 150": 25, "150 to 200": 9, "200 to 250": 6, "250 to 300": 3, "over 300": 4}, "percent_of_heat_by_branch": {"1": 27, "2": 35, "3": 19, "4": 2, "5": 3, "6": 3, "7 to 36": 11}, "modes_that_carry_the_most_heat": [{"branch": 2, "at": "q = (0, 0, 1/9)", "equivalent_wavevectors": 2, "frequency_cm-1": 33, "speed_km_per_s": 4.4, "lifetime_ps": 220, "percent_of_heat": 2.9}, {"branch": 2, "at": "q = (0, 1/9, 0)", "equivalent_wavevectors": 2, "frequency_cm-1": 31, "speed_km_per_s": 4.6, "lifetime_ps": 210, "percent_of_heat": 2.6}, {"branch": 1, "at": "q = (1/5, 1/9, 1/9)", "equivalent_wavevectors": 8, "frequency_cm-1": 52, "speed_km_per_s": 4.2, "lifetime_ps": 65, "percent_of_heat": 2.2}, {"branch": 3, "at": "q = (0, 1/9, 1/9)", "equivalent_wavevectors": 4, "frequency_cm-1": 73, "speed_km_per_s": 7.1, "lifetime_ps": 35, "percent_of_heat": 1.9}, {"branch": 3, "at": "q = (1/5, 0, 1/9)", "equivalent_wavevectors": 4, "frequency_cm-1": 72, "speed_km_per_s": 6.9, "lifetime_ps": 30, "percent_of_heat": 1.6}, {"branch": 3, "at": "q = (1/5, 1/9, 1/9)", "equivalent_wavevectors": 8, "frequency_cm-1": 86, "speed_km_per_s": 6.7, "lifetime_ps": 18, "percent_of_heat": 1.6}, {"branch": 2, "at": "q = (1/5, 1/9, 1/9)", "equivalent_wavevectors": 8, "frequency_cm-1": 54, "speed_km_per_s": 4.4, "lifetime_ps": 40, "percent_of_heat": 1.5}, {"branch": 1, "at": "q = (0, 0, 1/9)", "equivalent_wavevectors": 2, "frequency_cm-1": 29, "speed_km_per_s": 4.0, "lifetime_ps": 140, "percent_of_heat": 1.4}], "heat_capacity_weighted_anharmonic_linewidth_percent_of_frequency": 1.3, "cubic_forces_at_classical_thermal_displacements_percent_of_harmonic": 19, "four_phonon_percent_of_heat_carrying_phonons_scattering": 6, "tunnelling_percent_of_conductivity": 1}, "structure": {"cell": {"a": 9.542, "b": 5.514, "c": 5.046}, "sites": [["Li", "4a", 0, 0.158, 0], ["Ge", "8b", 0.1635, 0.3332, 0.4952], ["N", "4a", 0, 0.2016, 0.5971], ["N", "8b", 0.1874, 0.3518, 0.1269]], "relaxed_in": "r²SCAN", "starting_structure": "a calculated one from the Materials Project"}, "ground_state": {"method": "r²SCAN", "program": "dft", "energy_above_hull_meV_per_atom": 0, "magnetic_order": "none"}, "notes_on_the_results": {"notes": ["The conductivity would be 7% higher without four-phonon scattering, and 1% lower in the relaxation-time approximation.", "Our own correction for the longest sound waves, which phono3py's mesh samples poorly, gives 11% of the conductivity.", "By the fitted force constants, the lowest optical mode at Γ is 166 cm⁻¹, moving the atoms mostly along b, with 79% of its kinetic energy on Ge and 18% on N; and the lowest mode of the waves that double the cell, at the zone-boundary point q = (1, 0, 0), is 97 cm⁻¹, moving the atoms mostly along b, with 78% of its kinetic energy on Ge and 21% on N (18% on N2). A mode can be low because its atoms are heavy, so these shares needn't show which atom is held most loosely.", "A separate calculation of its harmonic spectrum, by frozen waves, found no imaginary mode at its own wavevectors."]}, "run_times": {"this_property": ["Drawing of randomly displaced supercells: 3 s on 4 vCPUs (AMD EPYC).", "r²SCAN single point, 120 runs: from 6 s (36 atoms, 2×2×2 k-mesh) to 1.8 min (60 atoms, 12 k-points) on 4 vCPUs, summing to 37 min.", "r²SCAN single point, 2 runs: 8 s (48 atoms, 12 k-points) and 11 s (60 atoms, 9 k-points) on 16 vCPUs.", "r²SCAN DFPT permittivity and Born charges with their ground state (12 atoms, 72 k-points, further k-points of its own for the field's response): 14 s on 4 vCPUs (Intel Xeon 6975P-C).", "phono3py and FourPhonon, phonon Boltzmann transport with three-phonon scattering and randomly sampled four-phonon processes, after a fit of force constants to given forces (12 atoms, 810 three-phonon q-points): 11 min on 16 vCPUs (AMD EPYC).", "Together these used 5.4 vCPU-hours."]}}